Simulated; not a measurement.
{"material": "amorphous HfO₂", "defect": "C in place of O", "method": "These results are calculated by density functional theory, in the hybrid HSE06 unless a key names another functional. The film is modelled by 6 periodic cells, with no surface, which were chosen from 12 for a low energy and a wide gap. First the learned potential PET-MAD-S 1.6 quenched them from the melt at about 70 K/ps, with springs to keep hot anions from pairing. r²SCAN then aged each by keeping whichever of over 100 local disturbances lowered it, and r²SCAN+rVV10 relaxed it to zero stress. Plain r²SCAN then relaxed its atoms once more. Each site is a random O atom of a cell. The film only relaxes about the defect, and isn't melted or annealed with it, so an impurity that was there during growth may be bonded otherwise. Our plane-wave PAW DFT code relaxed each charge at fixed volume and spin, first in r²SCAN (500 eV) from distorted starts and from the neighbouring charges' structures, and then in HSE06 (450 eV) from the best of those, at Γ. Spin–orbit coupling and zero-point motion are left out. Charged cells have Kumagai and Oba's correction, and vertical levels that of Gake et al., both in our own code, with the film's dielectric constants from perturbation theory in r²SCAN, at Γ in one to three of its cells.", "known_error": "In our tests, mostly on vacancies, H and main-group guests in oxides and nitrides, a site's thermodynamic level in HSE06 moved by 0.05 eV in VASP at the same structures (root mean square), by 0.2 in a cell four times as large, and by 0.2 with 60% more starts, which moved a mean of six sites by 0.1. Most hardly moved, and a few by 1 eV or more. Those starts moved HSE06's vertical levels by 0.4 eV, and formation energies in both HSE06 and r²SCAN by 0.2, apart from two sites in Si₃N₄. Where we compared them, HSE06's gaps of such cells lay from about 1.5 eV under measured ones (SiO₂ and AlN) to about 1 over (Nb₂O₅), so whether a level near an edge is in a real film's gap isn't settled.", "check_against_measurements": "In HSE06, eleven vertical levels in amorphous oxides were 0.9 eV from measured absorption, photoemission and detrapping energies (root mean square), which misses our bar of 0.6, though an absorption also has the attraction that these leave out. The error in a change was 1.2 eV, against 2.1 for predicting none. HSE06's thermodynamic levels in two silicate glasses failed against redox potentials in melts: under 80% of pairs were in order, and changes were worse than predicting none. A melt compensates each charge and these cells don't, and the errors follow the defect's charge, by about 1 eV for each unit.", "definitions": "A level is the Fermi level at which two relaxed charges are equal in energy, whatever barrier lies between them. A vertical level keeps the atoms of its first charge, and has no attraction between electron and hole. Each method's edges are its own highest filled and lowest empty levels of the same cell with nothing added. They can be tail states, and they and the film's own traps can lie on the miscoordinated atoms that a fast quench leaves. U is the level at which a charge gains an electron less that at which it loses one. It is given only at sites where every carrier is on or beside the defect, so its mean needn't be the difference of the mean levels. A carrier counts as spread if under about half of it lies in a sphere of 15 atoms' volume. So small a cell can't hold a shallow, hydrogen-like state. A state with no unpaired electron is spin-restricted. Each method has its own state of each charge, which is the lowest that it found, except that one with a spread carrier has to be 0.7 eV lower to count, and one with a carrier trapped elsewhere 0.5 eV. Charges that weren't tried can be lower, as the film itself can trap further carriers. A bond is any contact within 0.45 Å of the covalent radii's sum that no third atom bridges at over 80°. Formation energies have the Fermi level at the method's own valence edge, and exchange atoms with graphite and O₂ molecules. They leave out what the glass itself gained, where undoing the defect shows a gain. An atom's spin or share is that in its Voronoi cell.", "charges_tried": ["+2", "+1", "0", "−1", "−2"], "site": "4 of 6", "place_angstrom": [9.36, 9.54, 5.64], "bonds_of_the_O_that_was_there_in_r2scan": "Hf at 2.04, Hf at 2.06, Hf at 2.25 Å", "the_host_cells_atoms_by_number_of_bonds_in_r2scan": {"Hf": {"5": 1, "6": 12, "7": 23}, "O": {"2": 1, "3": 48, "4": 23}}, "structure_before_relaxing_made_from_the_r2scan_host": {"lattice_angstrom": [[10.731, 0.354, -0.204], [0.352, 11.184, -0.263], [-0.196, -0.263, 11.079]], "positions_angstrom": {"Hf1": [8.15, 4.39, 10.36], "Hf2": [6.52, 8.17, 0.96], "Hf3": [5.05, 9.75, 4.28], "Hf4": [5.68, 4.62, 1.51], "Hf5": [9.13, 2.59, 6.93], "Hf6": [9.93, 0.0, 9.22], "Hf7": [9.82, 0.9, 3.98], "Hf8": [9.76, 9.43, 1.29], "Hf9": [4.0, 7.22, 2.78], "Hf10": [4.37, 0.43, 7.4], "Hf11": [1.1, 4.89, 3.71], "Hf12": [6.21, 9.71, 9.57], "Hf13": [2.88, 9.16, 7.96], "Hf14": [6.88, 1.65, 9.15], "Hf15": [8.8, 4.62, 2.67], "Hf16": [0.75, 5.02, 8.54], "Hf17": [2.84, 2.95, 1.49], "Hf18": [4.22, 3.53, 9.6], "Hf19": [8.93, 1.56, 1.19], "Hf20": [5.09, 0.73, 1.25], "Hf21": [7.72, 10.66, 6.11], "Hf22": [0.79, 6.07, 0.69], "Hf23": [3.02, 6.62, 5.92], "Hf24": [1.5, 8.84, 3.81], "Hf25": [3.48, 6.77, 10.52], "Hf26": [1.32, 0.41, 6.57], "Hf27": [8.81, 7.66, 9.38], "Hf28": [3.44, 3.35, 5.3], "Hf29": [8.58, 8.11, 4.08], "Hf30": [6.67, 1.88, 3.67], "Hf31": [6.2, 4.93, 4.94], "Hf32": [9.03, 5.56, 6.01], "Hf33": [1.25, 0.03, 1.23], "Hf34": [10.7, 8.42, 6.75], "Hf35": [1.67, 1.64, 9.66], "Hf36": [5.88, 6.75, 8.15], "O37": [5.63, 9.95, 0.49], "O38": [5.1, 6.67, 1.01], "O39": [7.47, 6.11, 9.5], "O40": [10.81, 1.42, 2.28], "O41": [2.19, 3.48, 8.79], "O42": [7.95, 0.95, 5.09], "O43": [9.07, 11.05, 2.36], "O44": [10.54, 1.93, 5.62], "O45": [8.76, 2.49, 3.21], "O46": [7.03, 6.04, 6.59], "O47": [2.13, 6.72, 3.82], "O48": [0.91, 9.97, 7.49], "O49": [4.83, 2.74, 2.04], "O50": [7.5, 5.55, 1.09], "O51": [7.88, 6.13, 4.14], "O52": [3.53, 10.28, 5.97], "O53": [2.49, 0.38, 8.3], "O54": [5.38, 7.78, 9.98], "O55": [5.5, 0.1, 5.78], "O56": [1.67, 4.58, 1.75], "O57": [1.22, 2.21, 0.44], "O58": [6.34, -0.13, 8.14], "O59": [2.55, 7.16, 1.2], "O60": [5.06, 2.26, 8.2], "O61": [8.18, 8.28, 2.1], "O62": [4.12, 7.58, 7.42], "O63": [6.98, 1.55, 1.65], "O64": [10.22, 4.3, 7.11], "O65": [2.44, 3.2, 3.6], "O66": [2.91, 1.73, 6.24], "O67": [9.73, 9.28, 8.5], "O68": [1.78, 5.71, 10.11], "O69": [10.23, 11.03, 0.0], "O70": [3.05, 0.75, 1.72], "O71": [9.72, 6.76, 7.74], "O72": [7.91, 3.78, 5.74], "O73": [10.1, 5.19, 10.02], "O74": [3.5, 1.85, 10.62], "O75": [8.49, 0.78, 7.7], "O76": [4.84, 5.41, 3.28], "O77": [4.58, 10.01, 8.48], "O78": [1.73, 8.3, 5.84], "O79": [1.09, 10.66, 4.57], "O80": [3.34, 9.27, 3.18], "O81": [6.86, 3.97, 3.11], "O82": [3.91, 4.5, 0.41], "O83": [5.89, 0.49, 10.49], "O84": [5.64, 8.46, 2.71], "O85": [1.08, 9.51, 1.84], "O86": [5.39, 2.95, 4.89], "O87": [10.1, 4.61, 4.29], "O88": [6.19, 3.38, 10.49], "O89": [7.15, 8.39, 8.21], "O90": [10.33, 7.99, -0.09], "O91": [2.65, 8.36, 9.71], "O92": [4.42, 7.64, 4.81], "O93": [6.98, 9.12, 4.89], "O94": [10.78, 1.75, 8.21], "O95": [1.06, -0.29, 10.27], "O96": [4.49, 5.06, 6.08], "O97": [8.91, 12.51, 9.95], "O98": [8.02, 9.16, -0.31], "O99": [4.52, 5.47, 9.13], "O100": [-0.42, 8.39, 3.39], "O101": [1.52, 6.6, 7.56], "O102": [5.43, 0.21, 3.24], "O103": [2.0, 4.79, 5.6], "O104": [8.94, 3.34, 11.97], "O105": [10.29, 6.02, 2.15], "O106": [8.04, 3.32, 8.59], "O107": [10.03, 7.14, 5.25], "C108": [9.36, 9.54, 5.64]}}, "gap_in_hse06_ev": 5.55, "gap_in_r2scan_ev": 4.42, "levels": [{"charges": "+2/+1", "above_valence_edge_in_hse06_ev": 2.89, "below_conduction_edge_in_hse06_ev": 2.66, "above_valence_edge_in_r2scan_ev": 1.94}, {"charges": "+1/0", "above_valence_edge_in_hse06_ev": 2.54, "below_conduction_edge_in_hse06_ev": 3.01, "above_valence_edge_in_r2scan_ev": 1.8}, {"charges": "0/−1", "above_valence_edge_in_hse06_ev": 3.42, "below_conduction_edge_in_hse06_ev": 2.13, "above_valence_edge_in_r2scan_ev": 2.54}, {"charges": "−1/−2", "above_valence_edge_in_hse06_ev": 2.69, "below_conduction_edge_in_hse06_ev": 2.86, "above_valence_edge_in_r2scan_ev": 2.0}, {"charges": "+2/0", "above_valence_edge_in_hse06_ev": 2.71, "below_conduction_edge_in_hse06_ev": 2.84, "above_valence_edge_in_r2scan_ev": 1.87}, {"charges": "0/−2", "above_valence_edge_in_hse06_ev": 3.06, "below_conduction_edge_in_hse06_ev": 2.49, "above_valence_edge_in_r2scan_ev": 2.27}], "vertical_levels": [{"from_charge": "+1", "to_charge": "+2", "above_valence_edge_in_hse06_ev": 0.86, "below_conduction_edge_in_hse06_ev": 4.69}, {"from_charge": "+1", "to_charge": "0", "above_valence_edge_in_hse06_ev": 3.88, "below_conduction_edge_in_hse06_ev": 1.67}, {"from_charge": "0", "to_charge": "+1", "above_valence_edge_in_hse06_ev": 1.27, "below_conduction_edge_in_hse06_ev": 4.28}, {"from_charge": "−1", "to_charge": "0", "above_valence_edge_in_hse06_ev": 1.41, "below_conduction_edge_in_hse06_ev": 4.14}, {"from_charge": "−1", "to_charge": "−2", "above_valence_edge_in_hse06_ev": 3.88, "below_conduction_edge_in_hse06_ev": 1.67}, {"from_charge": "−2", "to_charge": "−1", "above_valence_edge_in_hse06_ev": 1.6, "below_conduction_edge_in_hse06_ev": 3.95}], "u_by_charge_in_hse06_ev": {"+1": -0.35, "0": 0.88, "−1": -0.73}, "states_in_hse06": [{"charge": "+2", "unpaired_electrons": 0, "carriers": "on or beside the defect", "lowest_of_the_charges_tried_at_fermi_levels": "below 2.71 eV", "formation_energy_in_r2scan_ev": 4.27, "correction_included_in_hse06_ev": 0.4, "bonds_of_the_added_C": "O at 1.40, O at 1.52, Hf at 2.30, Hf at 2.30, Hf at 2.44 Å", "new_bonds_between_anions": ["O100–C108 at 1.40 Å", "O107–C108 at 1.52 Å"], "unpaired_electrons_tried_in_either_method": [0, 2], "starts": {"HSE06": 1, "r²SCAN": 14}, "largest_force_ev_per_angstrom": 0.023, "relaxed_positions_of_atoms_that_moved_over_0.15_angstrom": {"Hf3": [4.95, 9.84, 4.38], "Hf7": [9.89, 0.73, 3.94], "Hf8": [9.68, 9.49, 1.16], "Hf29": [7.75, 8.05, 4.0], "O42": [8.0, 0.76, 5.02], "O43": [9.01, 11.07, 2.21], "O51": [7.74, 6.04, 4.13], "O79": [1.43, 10.86, 4.44], "O84": [5.91, 8.31, 2.91], "O85": [0.88, 9.41, 2.0], "O87": [10.07, 4.88, 4.33], "O93": [6.62, 9.06, 5.31], "O100": [-0.53, 9.24, 4.23], "O107": [9.53, 7.7, 5.21], "C108": [9.4, 9.21, 5.11]}}, {"charge": "+1", "unpaired_electrons": 1, "carriers": "on or beside the defect", "formation_energy_in_r2scan_ev": 6.2, "correction_included_in_hse06_ev": 0.09, "bonds_of_the_added_C": "O at 1.41, Hf at 2.38, Hf at 2.59 Å", "new_bonds_between_anions": ["O93–C108 at 1.41 Å"], "atoms_with_most_spin": [{"atom": "C108", "spin": 0.6}, {"atom": "O93", "spin": 0.18, "from_the_added_atom_angstrom": 1.4, "bonds": "C at 1.41, Hf at 2.15, Hf at 2.19 Å"}], "unpaired_electrons_tried_in_either_method": [1, 3], "starts": {"HSE06": 2, "r²SCAN": 16}, "largest_force_ev_per_angstrom": 0.025, "relaxed_positions_of_atoms_that_moved_over_0.15_angstrom": {"Hf3": [4.91, 9.77, 4.15], "Hf7": [9.67, 0.59, 4.01], "Hf8": [9.85, 9.4, 0.96], "Hf10": [4.4, 0.35, 7.28], "Hf11": [1.05, 4.86, 3.86], "Hf13": [2.78, 9.18, 8.29], "Hf15": [8.79, 4.27, 2.73], "Hf19": [8.85, 1.4, 1.16], "Hf21": [7.95, 10.46, 6.31], "Hf22": [0.77, 6.22, 0.84], "Hf24": [1.48, 8.73, 3.57], "Hf26": [1.43, 0.24, 6.33], "Hf27": [8.7, 7.75, 9.13], "Hf29": [9.17, 7.49, 3.46], "Hf34": [10.8, 8.38, 6.53], "O40": [10.67, 1.36, 2.22], "O42": [7.77, 0.69, 5.06], "O43": [9.08, 10.83, 2.18], "O44": [10.46, 1.65, 5.66], "O45": [8.66, 2.23, 3.26], "O47": [2.28, 6.62, 3.85], "O50": [7.54, 5.37, 1.12], "O51": [7.99, 5.91, 4.13], "O52": [3.55, 10.43, 5.65], "O55": [5.68, -0.7, 5.95], "O56": [1.49, 4.61, 1.8], "O61": [8.31, 8.22, 1.83], "O63": [6.89, 1.41, 1.71], "O67": [9.43, 9.44, 7.97], "O68": [1.73, 5.79, 10.23], "O69": [10.31, 11.02, -0.19], "O71": [9.72, 6.82, 7.59], "O78": [1.75, 8.3, 5.64], "O79": [1.13, 10.58, 4.33], "O80": [3.31, 9.15, 3.05], "O81": [6.84, 3.82, 3.15], "O83": [5.75, 0.55, 10.47], "O84": [5.78, 8.47, 2.78], "O85": [1.07, 9.63, 1.74], "O87": [10.14, 4.31, 4.33], "O89": [7.0, 8.44, 8.08], "O90": [10.34, 8.01, -0.47], "O91": [2.71, 8.38, 9.99], "O93": [8.35, 8.79, 5.01], "O94": [10.67, 1.83, 8.38], "O95": [1.13, -0.34, 10.15], "O97": [8.76, 12.33, 9.91], "O98": [8.03, 9.27, -0.48], "O100": [0.08, 7.67, 2.49], "O101": [1.51, 6.81, 7.65], "O102": [5.24, 0.25, 3.35], "O104": [8.89, 3.16, 11.95], "O105": [10.06, 5.86, 2.32], "O107": [10.4, 6.82, 5.06], "C108": [9.58, 9.45, 4.8]}}, {"charge": "0", "unpaired_electrons": 0, "carriers": "on or beside the defect", "lowest_of_the_charges_tried_at_fermi_levels": "above 2.71 eV and below 3.06 eV", "formation_energy_in_r2scan_ev": 8.01, "bonds_of_the_added_C": "O at 1.56, Hf at 2.20, Hf at 2.43, Hf at 2.43, Hf at 2.64 Å", "new_bonds_between_anions": ["O93–C108 at 1.56 Å"], "other_minima": [{"uncorrected_energy_over_this_in_hse06_ev": 0.84, "unpaired_electrons": 2}], "unpaired_electrons_tried_in_either_method": [0, 2], "starts": {"HSE06": 2, "r²SCAN": 22}, "largest_force_ev_per_angstrom": 0.015, "relaxed_positions_of_atoms_that_moved_over_0.15_angstrom": {"Hf3": [4.86, 9.8, 4.15], "Hf7": [9.65, 0.54, 4.01], "Hf8": [9.83, 9.42, 1.01], "Hf10": [4.41, 0.32, 7.29], "Hf11": [1.02, 4.88, 3.87], "Hf13": [2.79, 9.08, 8.1], "Hf15": [8.77, 4.29, 2.74], "Hf19": [8.82, 1.42, 1.15], "Hf20": [4.97, 0.85, 1.17], "Hf21": [7.98, 10.45, 6.27], "Hf22": [0.75, 6.24, 0.84], "Hf24": [1.4, 8.76, 3.7], "Hf26": [1.39, 0.3, 6.39], "Hf27": [8.72, 7.75, 9.14], "Hf29": [9.21, 7.55, 3.51], "Hf33": [1.19, 0.18, 1.19], "Hf34": [10.72, 8.44, 6.47], "O40": [10.63, 1.4, 2.21], "O42": [7.74, 0.67, 5.05], "O43": [9.0, 10.89, 2.13], "O44": [10.41, 1.66, 5.64], "O45": [8.62, 2.23, 3.26], "O50": [7.51, 5.39, 1.1], "O51": [7.99, 5.95, 4.14], "O52": [3.55, 10.46, 5.68], "O55": [5.71, -0.79, 5.94], "O56": [1.5, 4.66, 1.82], "O61": [8.28, 8.25, 1.9], "O63": [6.85, 1.46, 1.66], "O67": [9.42, 9.46, 8.0], "O68": [1.71, 5.8, 10.23], "O69": [10.28, 11.01, -0.18], "O71": [9.71, 6.82, 7.58], "O78": [1.86, 8.36, 5.76], "O79": [1.19, 10.68, 4.35], "O80": [3.24, 9.15, 3.11], "O83": [5.76, 0.54, 10.43], "O85": [1.0, 9.7, 1.84], "O87": [10.12, 4.29, 4.32], "O89": [7.02, 8.42, 8.1], "O90": [10.34, 8.04, -0.44], "O93": [8.66, 8.67, 5.3], "O97": [8.79, 12.38, 9.9], "O98": [8.0, 9.24, -0.46], "O100": [0.1, 7.67, 2.49], "O101": [1.53, 6.77, 7.62], "O102": [5.21, 0.26, 3.35], "O104": [8.88, 3.19, 11.95], "O105": [10.04, 5.87, 2.33], "O107": [10.49, 6.76, 5.02], "C108": [9.85, 9.53, 4.76]}}, {"charge": "−1", "unpaired_electrons": 1, "carriers": "on or beside the defect", "formation_energy_in_r2scan_ev": 10.54, "correction_included_in_hse06_ev": 0.08, "bonds_of_the_added_C": "Hf at 2.25, Hf at 2.28, Hf at 2.49, Hf at 2.50, Hf at 2.82 Å", "atoms_with_most_spin": [{"atom": "C108", "spin": 0.72}], "unpaired_electrons_tried_in_either_method": [1], "starts": {"HSE06": 1, "r²SCAN": 15}, "largest_force_ev_per_angstrom": 0.013, "relaxed_positions_of_atoms_that_moved_over_0.15_angstrom": {"Hf7": [9.76, 0.75, 4.08], "Hf24": [1.35, 8.89, 3.93], "O42": [7.87, 1.1, 5.15], "O56": [1.79, 4.67, 1.77], "O79": [1.32, 10.85, 4.44], "O80": [3.27, 9.19, 3.32], "O100": [-0.35, 8.08, 3.18], "O105": [10.29, 5.85, 2.07], "C108": [9.79, 9.9, 5.24]}}, {"charge": "−2", "unpaired_electrons": 0, "lowest_of_the_charges_tried_at_fermi_levels": "above 3.06 eV", "formation_energy_in_r2scan_ev": 12.54, "correction_included_in_hse06_ev": 0.32, "bonds_of_the_added_C": "Hf at 2.12, Hf at 2.19, Hf at 2.23, Hf at 2.45 Å", "unpaired_electrons_tried_in_either_method": [0], "starts": {"HSE06": 1, "r²SCAN": 8}, "largest_force_ev_per_angstrom": 0.029, "relaxed_positions_of_atoms_that_moved_over_0.15_angstrom": {"Hf7": [9.72, 0.68, 4.14], "Hf29": [8.72, 8.2, 4.03], "Hf34": [10.66, 8.62, 6.62], "O42": [7.84, 1.04, 5.15], "O44": [10.51, 1.8, 5.72], "O53": [2.5, 0.63, 8.24], "O56": [1.8, 4.69, 1.77], "O66": [2.98, 1.67, 6.1], "O67": [9.66, 9.38, 8.39], "O79": [1.29, 10.78, 4.4], "O80": [3.28, 9.17, 3.3], "O94": [10.64, 1.87, 8.39], "O100": [-0.28, 7.98, 3.04], "O105": [10.29, 5.8, 2.07], "C108": [9.68, 9.85, 5.2]}}]}